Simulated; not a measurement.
{"formula": "NaMnFe2(PO4)3", "space_group": "C2/c", "property": "relaxed structure and formation energy", "method": {"name": "r²SCAN+U (U = 1.7 eV on Mn and 2.5 eV on Fe)", "program": "dft", "known_error": "On oxides and halides with a U in our tests, it missed measured formation enthalpies by 0.03 eV per atom and volumes by 1% on average. Its competing phases and elements may have used one too. Put on one zero, their energies agreed within 0.13 meV per atom in nine of ten, but about one magnetic run in fifty ended in another state."}, "notes": ["A learned potential took the relaxation's first steps, and DFT finished it. No distortion of lower symmetry was looked for, except any that an order of spins or orbitals brings, so the crystal may be unstable against one.", "The hull is built from a list of measured and predicted phases of these elements, in the same method. Most of those were relaxed by a learned potential and then loosely by DFT, which in a few left the potential's cell as it was.", "The energies of the metals with a U, and of O₂, F₂ and Cl₂, each have a shift that is fitted to measured formation enthalpies.", "A label such as P1 counts that element's sites, in the structure's order.", "The formation energy is relative to bcc Na, Mn's fitted energy, Fe's fitted energy, black P (measured enthalpies usually start from red P or else from white P, which lies higher) and O₂'s fitted energy.", "Our list of phases has no other structure of this formula, so none was compared.", "Its gap is called direct or indirect in the zone of the magnetic cell, which is twice as large as the crystal's primitive cell and folds its bands.", "In our tests on oxides, the gap in r²SCAN with a U missed measured ones by 0.5 eV on average, and was about as often too wide as too narrow.", "r²SCAN+U can choose the wrong magnetic order, or give one to a crystal that really has none."], "values": {"formation_energy_eV_per_atom": -2.33, "energy_above_hull_meV_per_atom": 0, "band_gap_eV": 1.64, "gap_is_direct": true, "least_direct_gap_eV": 1.64, "density_g_per_cm3": 3.58, "volume_Å3_per_atom": 11.59, "magnetic_order": "antiferromagnetic", "kind_of_order_is_decided_in_this_method": true, "net_moment_μB_per_formula_unit": 0.0, "dimensions_of_bonding": 3, "is_polar": false, "nearest_neighbours_Å": {"P–O": 1.52, "Fe–O": 1.9, "Mn–O": 2.17, "Na–O": 2.34}, "neighbours": {"Na": "8 O (4 at 2.34, 2 at 2.56 and 2 at 2.97 Å) [2 more O at 3.50 Å]", "Mn": "6 O (2 at 2.17, 2 at 2.18 and 2 at 2.25 Å)", "Fe": "6 O at 1.90 to 2.23 Å [FeO₆ octahedron, uneven bonds, angles 78 to 106°]", "P1 and P2": "4 O at 1.52 to 1.56 Å", "O1 and O4": "1 P at 1.55 Å, 1 Fe at 2.02 to 2.05 Å and 1 Mn at 2.18 to 2.25 Å", "O2": "1 P at 1.54 Å, 1 Fe at 1.99 Å (P–O–Fe 133°) and 2 Na at 2.34 and 2.97 Å", "O3": "1 P at 1.52 Å, 1 Mn at 2.17 Å and 2 Na at 2.34 and 2.56 Å", "O5": "1 P at 1.53 Å and 1 Fe at 1.90 Å (P–O–Fe 146°)", "O6": "1 P at 1.56 Å and 2 Fe at 2.04 and 2.23 Å"}, "shortest_distances_of_other_pairs_Å": {"Na–P": 3.14, "Na–Na": 3.2, "Fe–Fe": 3.2, "Mn–Fe": 3.32, "Na–Mn": 3.41, "Na–Fe": 3.77}, "lowest_mixture_of_other_formulas": [{"formula": "NaMnFe(PO4)2", "space_group": "P-1", "share_of_atoms": 0.684, "formation_energy_eV_per_atom": -2.379, "structure_is_from": "the Materials Project"}, {"formula": "FePO4", "space_group": "P-1", "share_of_atoms": 0.316, "formation_energy_eV_per_atom": -2.197, "structure_is_from": "the Materials Project"}], "energy_above_that_mixture_meV_per_atom": -9}, "measured": ["Measured: density 3.62 g/cm³ (alluaudite, calculated from X-ray cell)."], "structure": {"cell": {"a": 12.009, "b": 12.541, "c": 6.404, "beta": 114.04}, "sites": [["Na", "4a", 0, 0, 0], ["Mn", "4e", 0, 0.2402, 0.25], ["Fe", "8f", 0.2186, 0.3484, 0.1262], ["P", "4e", 0, 0.7848, 0.25], ["P", "8f", 0.2442, 0.391, 0.6305], ["O", "8f", 0.0469, 0.2852, 0.9674], ["O", "8f", 0.1004, 0.1403, 0.7442], ["O", "8f", 0.1203, 0.1035, 0.3151], ["O", "8f", 0.1732, 0.3356, 0.3965], ["O", "8f", 0.1913, 0.4977, 0.1247], ["O", "8f", 0.2255, 0.322, 0.8168]], "relaxed_in": "r²SCAN+U (U = 1.7 eV on Mn and 2.5 eV on Fe)", "before_relaxation": {"source": "a calculated one from the Open Quantum Materials Database", "space_group": "C2/c", "cell": {"a": 11.904, "b": 12.453, "c": 6.395, "beta": 113.89}, "sites": [["Na", "4a", 0, 0, 0], ["Mn", "4e", 0, 0.2394, 0.25], ["Fe", "8f", 0.2173, 0.3477, 0.1267], ["P", "4e", 0, 0.785, 0.25], ["P", "8f", 0.2427, 0.3918, 0.6303], ["O", "8f", 0.0452, 0.2866, 0.9669], ["O", "8f", 0.1013, 0.1385, 0.7444], ["O", "8f", 0.1205, 0.1003, 0.3167], ["O", "8f", 0.1718, 0.3346, 0.3969], ["O", "8f", 0.1851, 0.4973, 0.1233], ["O", "8f", 0.2259, 0.3215, 0.8193]]}}, "notes_on_the_results": {"notes": ["Through its 8 O, Na shares faces with 2 Na, edges with 2 Mn and 2 P, and corners with 4 Fe and 4 P. Through its 6 O, Mn shares edges with 2 Na and 2 Fe, and corners with 6 P. Through its 6 O, Fe shares edges with 1 Mn and 1 Fe, and corners with 2 Na and 6 P. Through its 4 O, P1 shares edges with 2 Na, and corners with 2 Mn and 4 Fe. Through its 4 O, P2 shares corners with 2 Na, 2 Mn and 4 Fe.", "The FePO₄ in the mixture lies 17 meV per atom below a measured form, which is in space group P3_121 (COD 1518115).", "Occupations of the d shells' natural orbitals, out of 1 for each spin, with U = 2.5 eV on Fe and 1.7 eV on Mn: Mn, majority 1.00 × 3, 0.99 × 2 and minority 0.08, 0.07, 0.03, 0.02 × 2; Fe, majority 1.00 × 3, 0.99 × 2 and minority 0.23, 0.21, 0.12, 0.09, 0.08."]}, "run_times": {"relaxation_and_ground_state": ["The learned potential PET-OMat, first guess at the structure, which DFT may not use (38 atoms): 14 s on 4 vCPUs (AMD EPYC).", "r²SCAN+U single point, 30 runs (spin-polarised): from 10 s (38 atoms, 24 k-points, light settings) to 86 s (76 atoms, 48 k-points) on 16 vCPUs, summing to 12 min.", "r²SCAN+U relaxation, 2 runs (spin-polarised, 5 steps): 23 s (38 atoms, 24 k-points) and 45 s (76 atoms, 12 k-points) on 16 vCPUs (AMD EPYC).", "r²SCAN+U single point with band energies, 2 runs (76 atoms, 48 k-points, spin-polarised): 2.9 min (bands at 62 k-points) and 4.4 min (bands at 95 k-points) on 16 vCPUs (AMD EPYC).", "Together these used 5.6 vCPU-hours."]}}